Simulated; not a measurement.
{"formula": "MoS2", "space_group": "R3m", "property": "point defect", "of": {"defect": "S on Mo's site"}, "method": {"name": "r²SCAN+rVV10 supercell at one k-point, searched from several starting structures in PBEsol, corrected for its size, and set against HSE06's band edges, with the energies of the states that are stable or nearly so from a larger supercell of 96 atoms", "program": "VASP 6.6.1, with our DFT code for the band edges and the permittivity, and pydefect 0.10.1 for the correction", "known_error": "This sort of defect wasn't checked systematically, but donors' levels deeper than 0.1 eV were 0.4 eV from measured ones on average, and anion vacancies' 0.6 eV; formation energies were 0.5 eV off for Schottky and Frenkel pairs, nearly all in halides, and a like calculation of neutral oxygen vacancies was 0.8 eV off; those tests had no larger supercell."}, "notes": ["Charges from +2 to −4 were calculated, in a supercell of 48 atoms whose images lie 9.6 Å apart. There, at one mean-value k-point, away from Γ, VASP relaxed 31 defect structures with PBEsol, and then, with r²SCAN+rVV10, the best at each charge that the defect held. A relaxation stops, often at its first step in the second functional, once it is predicted to gain under 4 meV more in the first or 8 meV in the second, and that gain is counted. One that runs out of steps may have up to 50 meV left. The size correction (after Kumagai and Oba) uses a static permittivity of 5.9 to 15.0 by axis."], "caution": "Some of these results are doubtful; see the notes after them.", "values": {"host_band_gap_eV": 1.42, "stable_charges": null, "transition_levels": [{"charges": "0/-1", "above_valence_band_eV": null, "below_conduction_band_eV": null}, {"charges": "-1/-2", "above_valence_band_eV": 1.37, "below_conduction_band_eV": 0.05}], "formation_energy_with_fermi_level_at_valence_band_top_eV": {"0": 3.5, "-1": 4.27, "-2": 5.64}, "formation_energy_with_fermi_level_in_mid_gap_eV": 3.5, "growth_for_these_energies": {"favours_the_defect": "most", "chemical_potentials_from_elements_at_0_K_eV": {"S": 0.0, "Mo": -2.97}, "in_equilibrium_with": ["elemental S"]}, "opposite_growth": {"chemical_potentials_from_elements_at_0_K_eV": {"S": -1.49, "Mo": 0.0}, "in_equilibrium_with": ["elemental Mo"], "adds_to_formation_energy_eV": 4.46}, "unpaired_electrons": {"0": 0, "-1": 1, "-2": 0}}, "structure": {"cell": {"a": 3.175, "c": 18.582}, "sites": [["Mo", "3a", 0, 0, 0], ["S", "3a", 0, 0, 0.2497], ["S", "3a", 0, 0, 0.417]], "relaxed_in": "r²SCAN+rVV10", "starting_structure": "a measured one from the Crystallography Open Database"}, "ground_state": {"method": "r²SCAN+rVV10", "program": "our DFT code", "energy_above_hull_meV_per_atom": 0, "magnetic_order": "none"}, "notes_on_the_results": {"notes": ["Aligned by the mean electrostatic potential, HSE06's valence-band top lies 0.28 eV below r²SCAN+rVV10's, and its conduction-band bottom 0.10 eV above r²SCAN+rVV10's, whose gap is 1.04 eV with the supercell's settings. Unless it is said below, a deep level stays put while those edges move, so its depth changes by that edge's shift.", "With r²SCAN+rVV10, VASP also relaxed the states that are stable or nearly so in a larger supercell, of 96 atoms whose images lie 12.7 Å apart, and corrected them likewise. That changed their energies by +0.20 eV at 0, +0.28 eV at −1 and +0.41 eV at −2. The results include those changes, while the structures, the relaxation that follows a capture and the energy of any state that wasn't run there are the first cell's. Counting from the valence-band top, the first cell alone gave (0/−1) at 0.69 eV; (−1/−2) at 1.24 eV. Not all of that is settled. A still larger cell might move (−1/−2) and the formation energy by up to as much again, either way.", "Not every state passed its checks in the larger supercell: at a charge of +1, a carrier that was held in the first cell didn't stay localised there; at a charge of −3, a carrier that was held in the first cell didn't stay localised there. So that cell gives no settled energy at a charge of +1 or −3. Any figure for those charges is only rough, and takes its change from the nearest states that passed, as +0.20 eV at +1 and +0.41 eV at −3.", "It isn't known whether the defect can turn positive.", "At a charge of 0, it has 4 S at 2.30 Å and 2 Mo at 2.61 Å, where Mo had 6 S at 2.40 Å, and lies 0.7 Å off the site. At a charge of −1, with one unpaired electron and 65% of the atoms' spin on two Mo, it has 4 S at 2.31 Å and 2 Mo at 2.61 Å, where Mo had 6 S at 2.40 Å, and lies 0.7 Å off the site. At a charge of −2, it has 4 S at 2.29 to 2.33 Å and 2 Mo at 2.62 Å, where Mo had 6 S at 2.40 Å, and lies 0.7 Å off the site.", "The following capture's numbers are only for information, and aren't settled, since its level isn't. At a charge of −1 the defect can capture a hole from the valence-band top, which frees 0.77 eV. The atoms then move, by 0.5 amu^½ Å in mass-weighted distance, and give 0.02 eV to phonons, so the emission peaks at 0.74 eV. They relax too little within the cell for the phonons' energy to be told from noise, but by a classical estimate the band is 0.08 eV wide at half its height at 300 K. As it came, that energy is 42 meV, for a Huang–Rhys factor of 0.6, which is only for information. The two states' parabolas cross 5.6 eV up, which is the classical barrier to capture without light. Any error in HSE06's gap passes into these energies. With so little relaxation the barrier can't be told from noise either. In our tests in GaN, this method's emission peaks were 0.15 to 0.9 eV too low.", "That near the conduction-band bottom, and at so high a charge, (−1/−2) may not lie in the gap at all, given the error of the correction for the cell's size. Not every starting structure settled in the search for a distortion that traps a hole at a charge of −2, so a lower state at a charge of −1 may have been missed.", "This method gives each carrier all of its band edge's move from r²SCAN to HSE06, or none of it, though a carrier may really take a part. Carriers that several atoms near the defect share, or that spread widely only in the larger supercell, are given none, which may leave the calculated state too low at a charge of +2, +1, 0 and −3. Carriers in a wide orbital are given all of it, which raises the calculated state by 0.2 eV at a charge of −4, and may be too much. So the energy at a charge of +2 or +1 turns on that, and isn't settled. That leaves the list of stable charges and the level (0/−1) unsettled.", "These numbers aren't settled, and are only for information. The charges that came out stable are 0, −1 and −2. With the Fermi level at the valence-band top, the formation energy came out at 4.96 eV at a charge of +2, 3.71 eV at +1 and 7.54 eV at −3. Counted from the valence-band top, the runs put the level (0/−1) at 0.77 eV.", "With the Fermi level at the valence-band top, the formation energy is 9.54 eV at a charge of −4. By these runs that charge is never stable, and in a larger cell the defect may not keep it.", "The level (−1/−2) lies inside r²SCAN's own conduction band, and would leave the gap if it moved with that edge to HSE06's. Only the nearest neighbours are listed, so longer bonds may be left out.", "The remaining notes are on the crystal's structure and ground state.", "At its size, the gap in r²SCAN+rVV10 is typically 20 to 40% too narrow, by our tests, and can be under half the real one."]}, "run_times": {"this_property": ["Our DFT code, r²SCAN single point, 2 runs (3 atoms): 2 s (196 k-points) and 3 s (722 k-points) on 4 vCPUs (AMD EPYC).", "Our DFT code, r²SCAN single point with band energies, 3 runs (3 atoms): from 6 s (196 k-points, bands at 38 k-points) to 9 s (196 k-points, bands at 151 k-points) on 4 vCPUs (AMD EPYC), summing to 23 s.", "Our DFT code, HSE06 single point with band energies (3 atoms, 432 k-points, bands at 2 k-points): 18 s on 16 vCPUs (AMD EPYC).", "Our DFT code, r²SCAN DFPT Γ-point phonons, permittivity and Born charges with their ground state (3 atoms, 338 k-points, further k-points of its own for the field's response): 28 s on 4 vCPUs (AMD EPYC).", "pydefect, finite-size charge corrections, 35 runs: 2 to 4 s each on 4 vCPUs, summing to 82 s.", "Its runs, timed or not, include those on the perfect crystal, and any on an element, but not those behind its hull of competing phases."]}}